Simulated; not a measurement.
{"formula": "Sr3Ga2", "space_group": "P4/mbm", "property": "Bader charges", "method": {"name": "r²SCAN, with Bader's analysis of the density", "program": "our DFT code", "known_error": "In our tests on over 100 crystals, our DFT code's and VASP's mean charges of an element differed by 0.01 e in the median, and by about 0.3 e at most, in perchlorates, where our DFT code's match a calculation with all the electrons."}, "notes": ["Sites are numbered by element in the order of the structure's list, and are given only where an element's atoms differ by 0.05 e or more.", "A Bader charge is not an oxidation state: in a salt it's usually smaller, and in an alloy it also counts how the atoms share the space.", "Our own script averages the atoms' charges, and gives any maximum of the density on a bond between two like atoms of a non-metal or metalloid to those atoms."], "caution": "Some of these results are doubtful; see the notes after them.", "structure": {"cell": {"a": 8.369, "c": 4.944}, "sites": [["Sr", "2a", 0, 0, 0], ["Sr", "4h", 0.171, 0.671, 0.5], ["Ga", "4g", 0.3952, 0.8952, 0]], "relaxed_in": "r²SCAN", "starting_structure": "a calculated one from the Alexandria database"}, "values": {"mean_charges_e": null}, "ground_state": {"method": "r²SCAN", "program": "our DFT code", "energy_above_hull_meV_per_atom": 57, "magnetic_order": "ferromagnetic", "kind_of_order_is_decided_in_this_method": false}, "notes_on_the_results": {"notes": ["A run for this analysis departs from the ground state's: a moment differs by 0.40 μB. So one of the two isn't converged, or they are in different states. For that reason its figures, which follow, don't count as the crystal's values.", "Bader charges, in e, as each element's mean: Sr +1.07 and Ga −1.60.", "Where an element's atoms differ, their charges by site are: Sr1 +0.68 and Sr2 +1.26.", "The atoms' regions have mean volumes, in Å³, of: Sr 28.0 and Ga 44.6.", "The remaining notes are on the crystal's structure and ground state.", "Another structure of this formula, one built by analogy with a form of Eu₃Ga₂, in space group C2/c, lies 30 meV per atom below the crystal.", "The magnetic order is undecided, since no order with opposed spins was tried. DFT often gives a metal weak moments that the real one lacks, so this one's may not be real."]}, "run_times": {"this_property": ["Our DFT code, r²SCAN single point with Bader charges, 2 runs (10 atoms, 250 k-points, spin-polarised): 37 to 44 s each on 16 vCPUs (Intel Xeon)."]}}